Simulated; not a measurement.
{"formula": "Au6GaBi", "space_group": "P4/mmm", "property": "electric field gradients and quadrupole couplings", "method": {"name": "r²SCAN", "program": "dft", "known_error": "These runs use's own PAW data, which differ from the ground state's."}, "notes": ["Spin–orbit coupling is left out, which can move the gradients at and beside Au and Bi. In our tests it moved some heavy elements' by next to nothing, and Bi's in Bi₂Se₃ by over half."], "caution": "Some of these results are doubtful; see the notes after them.", "structure": {"cell": {"a": 3.939, "c": 10.456}, "sites": [["Au", "2g", 0, 0, 0.3688], ["Au", "4i", 0, 0.5, 0.1699], ["Ga", "1c", 0.5, 0.5, 0], ["Bi", "1d", 0.5, 0.5, 0.5]], "relaxed_in": "r²SCAN", "starting_structure": "a calculated one from the Alexandria database"}, "values": {"sites": {"Au1": {"Vzz_1e21_V_per_m2": -19.0, "asymmetry": 0.0, "isotope": "197Au", "quadrupole_coupling_size_MHz": 251, "highest_NQR_line_MHz": 126}, "Au2": {"Vzz_1e21_V_per_m2": 15.7, "asymmetry": 0.34, "isotope": "197Au", "quadrupole_coupling_size_MHz": 208, "highest_NQR_line_MHz": 106}, "Ga": {"Vzz_1e21_V_per_m2": -5.89, "asymmetry": 0.0, "isotope": "69Ga", "quadrupole_coupling_size_MHz": 24.3, "highest_NQR_line_MHz": 12.2}, "Bi": {"Vzz_1e21_V_per_m2": -20.4, "asymmetry": 0.0, "Vzz_axis": "along c", "isotope": "209Bi", "quadrupole_coupling_size_MHz": 208, "highest_NQR_line_MHz": 34.7}}}, "ground_state": {"method": "r²SCAN", "program": "dft", "energy_above_hull_meV_per_atom": 46, "magnetic_order": "none"}, "notes_on_the_results": {"notes": ["The gradients are for atoms at rest. Vzz is the tensor's principal value of largest size. A coupling is the size of eQVzz/h, for the isotope's tabulated quadrupole moment Q (Stone, IAEA, INDC(NDS)-0833, 2021, and for Bi arXiv:2503.19488). A site's number counts its element's sites in the structure's order.", "At Bi, a coarser mesh of k-points changes the gradient by 5%.", "By Löwdin's projections in the DFT code, Bi's p orbital along the axis of Vzz holds 1.17 electrons, and the two across it 1.03 each on average. These counts move charge from anions to cations, so they compare only between sites with like neighbours, and to about 0.03 electron. In our tests an imbalance of under 0.2 electron followed the gradient poorly.", "The gradient at Au1 and Au2 is less sure than the known error says. Those of linear gold(I) were 11 to 38% too small, and those of square-planar gold(III) up to 1.9 mm/s off, most of all where the measured one is near zero.", "At Au1, Au2 and Ga, a coarser mesh of k-points may change the gradient by up to a quarter, or by 0.04 × 10²¹ V/m² where it is small."]}, "run_times": {"this_property": ["r²SCAN single point with electric field gradients (8 atoms, 2,420 k-points): 37 s on 4 vCPUs (Intel Xeon).", "r²SCAN single point with electric field gradients on a coarser k-mesh as a check (8 atoms, 1,152 k-points): 36 s on 4 vCPUs (Intel Xeon).", "r²SCAN single point (8 atoms, 588 k-points): 23 s on 4 vCPUs (AMD EPYC).", "Together these used 6.4 vCPU-minutes."]}}